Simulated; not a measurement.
{"formula": "Ba8HfTi7O24", "space_group": "I4mm", "property": "surface energy and band edges", "of": {"face": "(1 0 1)", "terminations": ["Ti2O4, with Ba2O2 at 0.86 Å and Ti2O4 at 1.78 Å beneath it as cut", "2 Ba, with 2 O at 0.09 Å beneath it as cut"]}, "method": {"name": "r²SCAN on a slab", "program": "dft"}, "notes": ["Those differ slightly, which adds to the error of any difference between the runs, and can by itself fail a check.", "The cut breaks 27.4 Ba–O (2.78 to 2.92 Å) and 8.2 Ti–O (1.95 to 2.31 Å) bonds per nm², for the two new faces together.", "The slab's two sides differ, so its energy and stress are their means, and any pair of numbers is in the order of the terminations.", "The slab is bare and stoichiometric. A learned potential (PET-OMat) chose its cut.", "The values leave out spin–orbit coupling.", "The remaining notes are on the crystal's structure and ground state.", "The gap in r²SCAN is typically 20 to 30% too narrow, by our tests."], "caution": "Some of these results are doubtful; see the notes after them.", "structure": {"cell": {"a": 8.004, "c": 16.408}, "sites": [["Ba", "8c", 0.2456, 0.2456, 0], ["Ba", "8c", 0.2483, 0.2483, 0.2525], ["Hf", "2a", 0, 0, 0.6262], ["Ti", "2a", 0, 0, 0.1311], ["Ti", "2a", 0, 0, 0.3797], ["Ti", "2a", 0, 0, 0.877], ["Ti", "4b", 0, 0.5, 0.1319], ["Ti", "4b", 0, 0.5, 0.3809], ["O", "2a", 0, 0, 0.2435], ["O", "2a", 0, 0, 0.4927], ["O", "2a", 0, 0, 0.7496], ["O", "2a", 0, 0, 0.9913], ["O", "4b", 0, 0.5, 0.2432], ["O", "4b", 0, 0.5, 0.4914], ["O", "8d", 0.2488, 0, 0.3715], ["O", "8d", 0.2488, 0, 0.1221], ["O", "8d", 0.2513, 0, 0.8718], ["O", "8d", 0.2582, 0, 0.6202]], "relaxed_in": "r²SCAN", "starting_structure": "an ordered model of a disordered alloy, made by putting other elements into a structure from the Materials Project or the Crystallography Open Database and relaxing it with the learned potential PET-OMat", "slab": {"atoms": 120, "thickness_A": 21.6, "surface_cell": {"a": 8.0, "b": 9.97, "gamma": 113.7}}}, "values": {"mean_surface_energy_J_per_m2": null, "ionisation_energy_eV": null, "electron_affinity_eV": null}, "ground_state": {"method": "r²SCAN", "program": "dft", "energy_above_hull_meV_per_atom": 6, "magnetic_order": "none"}, "notes_on_the_results": {"notes": ["As cut, the slab has an electric field inside, from a polar cut or from charge that passes between its sides, and it wasn't relaxed. Another termination of this face needn't have one. Such a field tilts a slab's levels, and makes its energy depend on its thickness. So its figures are unreliable, and none is given as a value."], "on_the_method": {"known_error": "None applies, since it gives no value."}}, "run_times": {"this_property": ["The learned potential PET-OMat, first guess at the structure, which DFT may not use (40 atoms): 9 s on 4 vCPUs (AMD EPYC).", "The learned potential PET-OMat, screening and relaxations of candidate slabs, 6 runs: from 76 s (at most 128 atoms, 1 face) to 8.2 min (at most 200 atoms, 5 faces) on 16 vCPUs, summing to 21 min.", "r²SCAN single point, 19 runs: from 23 s (80 atoms, 4 k-points, cell with vacuum) to 6.9 min (200 atoms, 9 k-points, cell with vacuum) on 16 vCPUs, summing to 55 min.", "r²SCAN single point, 6 runs (40 atoms): from 24 s (3×3×3 k-mesh) to 71 s (54 k-points) on 4 vCPUs (AMD EPYC), summing to 4.9 min.", "r²SCAN single point, 2 runs (200 atoms, 28 k-points, cell with vacuum): 13 to 15 min each on 32 vCPUs (AMD EPYC).", "r²SCAN relaxation in a fixed cell, 4 runs (cell with vacuum): from 47 s (80 atoms, 4 k-points, 7 steps) to 2.7 min (200 atoms, 2 k-points, 7 steps) on 16 vCPUs (AMD EPYC), summing to 6.0 min.", "r²SCAN single point with band energies, 2 runs (cell with vacuum): 2.6 min (120 atoms, 9 k-points, bands at 10 k-points) and 9.7 min (200 atoms, 6 k-points, bands at 14 k-points) on 16 vCPUs (AMD EPYC).", "r²SCAN single point with band energies (40 atoms, 16 k-points, bands at 1 k-point): 20 s on 4 vCPUs (AMD EPYC).", "HSE06 single point (40 atoms, 16 k-points): 51 s on 16 vCPUs (AMD EPYC).", "HSE06 single point (120 atoms, 2 k-points, cell with vacuum): 81 min on 32 vCPUs (Intel Xeon).", "HSE06 single point (80 atoms, 4 k-points, cell with vacuum): 81 min on 16 vCPUs (AMD EPYC).", "r²SCAN single point, 4 runs (120 atoms, cell with vacuum): from 3.5 min (9 k-points) to 16 min (49 k-points) on 16 vCPUs (AMD EPYC), summing to 39 min.", "Together these used 116 vCPU-hours.", "These runs were for 8 cuts of its faces together."]}}